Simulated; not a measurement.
{"formula": "In3ZrF7", "space_group": "P1", "property": "spontaneous polarisation and its reversal", "method": {"name": "r²SCAN+rVV10, by the Berry phase along a path from a relaxed non-polar structure, at 0 K", "program": "The DFT code, with our own scripts for that structure, the path, the branch and the barrier", "known_error": "No measurement tests this route's polarisation, but those of 22 ferroelectric phases were typically 28% from the measured ones in our tests."}, "notes": ["The polarisation by this route is the change from the reference, a non-polar structure halfway to the reversed crystal, on the one branch that the Berry phase follows over 10 points of a path from there to the crystal, which are interpolated and not relaxed. It is the charge that this route carries, and one that moves other atoms, or turns whole molecules, can give another size or the opposite sign.", "The components add as vectors along the cell's oblique axes, and so aren't projections.", "The reference was relaxed with its symmetry held, and is given with its own axes, origin and order of sites.", "References were sought only in the crystal's primitive cell. An antipolar order that needs a larger cell wasn't tried, and could lie far lower, even below the crystal.", "The search can miss a real ferroelectric, as in our tests it did NaNO₂, which reverses by turning its groups.", "The remaining notes are on the crystal's structure and ground state.", "The gap of a halide in r²SCAN+rVV10 is typically 25 to 35% too narrow, by our tests."], "caution": "Some of these results are doubtful; see the notes after them.", "values": {"spontaneous_polarisation_μC_per_cm2": null, "switching_barrier_upper_bound_meV_per_atom": 85.7, "polar_well_depth_upper_bound_meV_per_atom": 26.5, "ideal_switching_field_upper_bound_MV_per_cm": null, "polarisation_by_this_route_μC_per_cm2": 7.7, "its_components_along_the_axes_μC_per_cm2": {"a": 4.2, "b": 5.3, "c": -2.1}, "quanta_between_branches_μC_per_cm2": {"a": 43.4, "b": 53.1, "c": 53.3}, "shifts_along_the_polarisation_Å": {"In1": -0.1, "In2": 0.06, "In3": -0.06, "Zr": 0.12, "F1": 0.25, "F2": 0.03, "F3": 1.17, "F4": -0.73, "F5": 0.16, "F6": -0.01, "F7": -0.87}, "reference_band_gap_eV": 0.41, "reference_energy_above_the_crystal_meV_per_atom": 26.5, "reference_structure": {"space_group": "P-1", "cell": {"a": 4.941, "b": 6.768, "c": 6.941, "alpha": 67.66, "beta": 69.94, "gamma": 72.38}, "sites": [["In", "1a", 0, 0, 0], ["In", "2i", 0.2909, 0.2337, 0.1731], ["Zr", "1h", 0.5, 0.5, 0.5], ["F", "1c", 0, 0.5, 0], ["F", "2i", 0.1464, 0.7367, 0.5581], ["F", "2i", 0.2605, 0.2707, 0.6662], ["F", "2i", 0.3888, 0.5222, 0.2334]]}}, "structure": {"cell": {"a": 5.223, "b": 6.39, "c": 6.407, "alpha": 105.53, "beta": 108.59, "gamma": 93.67}, "sites": [["In", "1a", 0, 0, 0], ["In", "1a", 0.2356, 0.77, 0.447], ["In", "1a", 0.7243, 0.1811, 0.4178], ["Zr", "1a", 0.4773, 0.4727, 0.8978], ["F", "1a", 0.1809, 0.3808, 0.5752], ["F", "1a", 0.201, 0.3627, 0.0189], ["F", "1a", 0.3697, 0.7727, -0.0757], ["F", "1a", 0.5876, 0.1721, 0.822], ["F", "1a", 0.7428, 0.5587, 0.7539], ["F", "1a", 0.7596, 0.5726, 0.2164], ["F", "1a", 0.9773, 0.972, 0.6392]], "relaxed_in": "r²SCAN+rVV10", "starting_structure": "a calculated one from the Alexandria database"}, "ground_state": {"method": "r²SCAN+rVV10", "program": "dft", "energy_above_hull_meV_per_atom": 60, "magnetic_order": "none"}, "notes_on_the_results": {"notes": ["The polarisation is given as this route's and not as the crystal's, since only long routes were found, and those can differ widely in the charge that they carry.", "The shifts of the crystal's sites run from the reference to the crystal, and are measured from the mean of the F atoms. The largest shift in any direction is 1.63 Å, of F.", "The path has a hump, 41% of the way from the crystal to the reference. It may be far smaller or absent on a better path, and another route could be easier. Without the hump, the barrier would be the reference's own height.", "No switching field is given, since the polarisation, as interpolated over 8 even steps, grows only slowly along part of the path, or falls there.", "The path has a gap at every point that was calculated.", "The search found only far references, which take a large shear, or a shift of over 1.2 Å for some atom or 0.56 Å as a root mean square. A real crystal may well not switch by so long a route.", "The remaining notes are on the crystal's structure and ground state.", "The crystal's relaxation moved far from the starting structure."]}, "run_times": {"this_property": ["r²SCAN+rVV10 relaxation, 2 runs (11 atoms): 15 s (100 k-points, 9 steps) and 18 s (60 k-points, 16 steps) on 16 vCPUs (AMD EPYC).", "r²SCAN+rVV10 single point (11 atoms, 240 k-points): 9 s on 16 vCPUs (AMD EPYC).", "r²SCAN+rVV10 single point with band energies, 3 runs (11 atoms, 120 k-points): from 6 s (bands at 30 k-points) to 11 s (bands at 357 k-points) on 16 vCPUs (AMD EPYC), summing to 26 s.", "r²SCAN+rVV10 single point with Berry-phase polarisation, 10 runs (11 atoms, 288 k-points): 12 to 16 s each on 16 vCPUs (AMD EPYC), summing to 2.4 min.", "Together these used 56 vCPU-minutes."]}}